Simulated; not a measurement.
{"what": "Modifying a surface, as before an etch: added HF, on bare tetragonal SrTiO₃(001), TiO₂-ended", "coverage": "9 HF molecules in the cell, which is 7.4 per nm², or 9/4 for each (1×1) cell of the unreconstructed face (a tetragonal cell, with twice the cubic one's area)", "series": "The coverage changes, through 1, 3, 6, 9, 12 and 18 in the cell.", "method": "Plane-wave PAW DFT in our DFT code, with a smooth cutoff centred on 570 eV, a Γ-centred 2×2 mesh, a dipole correction, and Gaussian smearing of 0.02 eV, extrapolated to zero. Slabs and gases were relaxed in r²SCAN+rVV10. RPBE, rev-vdW-DF2 and HSE06 are single points on the r²SCAN+rVV10 structures and lattice, and of those only rev-vdW-DF2 has dispersion. The cell keeps the untreated lattice, so a modified layer can be strained. Energies have no zero-point, thermal or spin–orbit terms, and none is a barrier. Each slab's energy had a search for lower electronic states, spin-polarised ones included (a lighter one in HSE06). Each gas is the lowest of a few shapes, in each functional's own lowest spin, which needn't be the measured ground state.", "starting_surface": "Sr₁₆Ti₂₄O₆₄, over 121.1 Å². The slab was cut from the bulk crystal, with 5 planes, of which the lowest 2 are held. Its back is bare and relaxed. This slab is the plain cut of the crystal's low-temperature form, and leaves out any reconstruction of the real face.", "search": "Basin hopping with short anneals, on the learned potentials PET-MAD-XS and PET-MAD-S (1.6), which have no spin, tried 11,621 structures, with the added atoms on the surface, in its bonds and beneath it. From the lowest, 400 more were tried on another learned potential. The lowest structures with other added elements were also tried here, first on a learned potential. The surface's own atoms could move, but none was added or lost. A structure didn't count if a molecule had come off (but for a hydride that hydrogen bonds hold), if two like added atoms had bonded, if one lay among the held atoms, or if it stood over 6 Å above the starting top. DFT calculated 20 of them and relaxed 17, with PET-MAD-S choosing the optimiser's steps. The lowest in this cell needn't be the real surface's form, nor one that it can reach.", "known_errors": "This surface's values haven't been checked against measurements. On elemental metals, r²SCAN+rVV10 overbound 14 measured adatoms by a mean 12% of their bonds (0.41 eV), and RPBE erred by 5%. Against nine measured enthalpies of reactions among main-group gases, the bare electronic energies were off by a mean 2% (0.16 eV) in r²SCAN+rVV10, 8% in RPBE, 5% in rev-vdW-DF2 and 2% in HSE06. Against four of tungsten's fluorides, which also lack spin–orbit coupling, r²SCAN+rVV10 overbound by a mean 7% (0.9 eV). Removal energies haven't been checked against measurements, and aren't etch rates. They can jump by several eV between coverages, with how well the hole heals. Of about 1,600 whose remaining atoms another calculation also reached, a fifth were over 10% lower with the rest in its lowest known form. RPBE's removal energies can be far below the others'. In one test each on Si, TiN and HfO₂, relaxing the slabs in RPBE at its own volume raised them by 1, 5 and 19% (up to 0.65 eV), which closed under a fifth of that difference. A second search, twice as hard and from another seed, ended over 0.05 eV a cell above or below the first in 3 of 78 plain overlayers, and in 33 of 76 rebuilt layers. Those 33 differed by a median 3% of the mean reaction energy (0.04 eV), and four by over 10%. On the same structures and one k-point, VASP differed from our DFT code by a mean 0.7% in both 173 reaction energies (0.01 eV) and 100 removal energies (0.03 eV). Lower structures can still have been missed. A rebuilt layer's shift of levels depends on the structure that its search ended in, which all the methods share. In 76 such layers a second search moved it by a mean 22% (0.24 eV) in r²SCAN+rVV10, and by up to 2 eV, with a change of sign. It moved 78 plain overlayers' shifts by a mean 4%, and seven of those by 0.05 to 0.5 eV.", "lowest_structure_in_r²SCAN+rVV10": "Back bonds broken in the cell: 16. Added atoms that lie beneath a neighbour, other than H on N, O or a halogen: 0. Still whole: 0 of the 9 HF. Formed, and still on the surface: 4 H₂O (3 bonded to an atom of the surface).", "reaction_energies_eV (negative is downhill)": [{"reaction": "HF(g) → HF(surface, split or whole)", "mean_from_the_starting_surface": {"r²SCAN+rVV10": -1.86, "RPBE": -1.3, "rev-vdW-DF2": -1.65, "HSE06": -1.64}, "methods_on_its_sign": "they agree", "mean_from_6_to_9_in_the_cell": {"r²SCAN+rVV10": -1.55, "RPBE": -1.02, "rev-vdW-DF2": -1.37, "HSE06": -1.33}}], "taking_off_an_atom": {"about": "The energy to take one atom of the surface into the gas, alone or with ligands from within 5 Å. PET-MAD-S ranked up to 12 unlike atoms that have enough within that reach, mostly with only their own and the nearest others, and DFT relaxed what the easiest of those left behind. That had no further search, so each value is an upper bound on its reaction's energy in this cell. A lone atom was taken from a modified site. Bonds and moves are net changes, since a like atom can drop into the hole. Only these products were tried.", "from_this_surface": [{"leaves_as": "SrF₂(g)", "its_unpaired_electrons_in_r²SCAN+rVV10": 0, "energy_eV": {"r²SCAN+rVV10": 5.58, "RPBE": 3.0, "rev-vdW-DF2": 4.88, "HSE06": 4.5}, "methods_on_the_sign": "they agree", "bonds_cut": {"Sr–O": 8, "Sr–F": 1, "Ti–F": 2}, "net_bonds_gained_by_the_rest": {"Sr–F": -1}, "its_ligands": "It had 1 of its 2 ligands, but by the net change it left 1 of those behind, and took 2 from other atoms.", "atoms_tried": 7, "largest_move_of_the_rest_Å": 0.85}, {"leaves_as": "TiF₄(g)", "its_unpaired_electrons_in_r²SCAN+rVV10": 0, "energy_eV": {"r²SCAN+rVV10": 6.01, "RPBE": 2.87, "rev-vdW-DF2": 5.05, "HSE06": 4.71}, "methods_on_the_sign": "they agree", "bonds_cut": {"Ti–O": 3, "Sr–F": 6, "Ti–F": 4}, "net_bonds_gained_by_the_rest": {"Ti–O": 1}, "its_ligands": "It had 3 of its 4 ligands, and took 1 from other atoms.", "atoms_tried": 8, "largest_move_of_the_rest_Å": 2.56}, {"leaves_as": "H₂O(g)", "its_unpaired_electrons_in_r²SCAN+rVV10": 0, "energy_eV": {"r²SCAN+rVV10": 0.87, "RPBE": 0.42, "rev-vdW-DF2": 0.77, "HSE06": 0.67}, "methods_on_the_sign": "they agree", "its_ligands": "It had 2 of its 2 ligands already.", "atoms_tried": 12, "largest_move_of_the_rest_Å": 1.34}]}, "the_modified_layer": {"about": "All in r²SCAN+rVV10, as means over each group. For the surface's own atoms, two numbers are the values before and after the modification. Bonds are judged by distance. A back bond joins two of the starting surface's atoms, other than H and terminal groups, and counts as broken once it's 25% longer or another atom has gone into it. ICOHP (more negative for a stronger covalent bond, and not a bond energy) and the bond order ICOBI come from our DFT code's own, still provisional projection, and compare only between bonds of the same elements. Bader's charges are left out where their basins are in doubt. Löwdin's depend on the projection, and show only trends. An H on an anion can lie near enough to Sr to count as bonded to it, here and in the removals, which is only a contact.", "added_atoms": [{"atoms": "5 F, bonded to 2 Sr and 2 Ti", "height_over_those_Å": 0.73, "Bader_charge_e": -0.81, "Löwdin_charge_e": -0.61, "F–Sr": {"length_Å": 2.596, "range_Å": [2.53, 2.71], "ICOHP_eV": -0.58, "ICOBI": 0.05}, "F–Ti": {"length_Å": 2.127, "range_Å": [2.07, 2.18], "ICOHP_eV": -2.21, "ICOBI": 0.23}}, {"atoms": "4 F, bonded to 1 Ti", "height_over_those_Å": 1.76, "Bader_charge_e": -0.68, "Löwdin_charge_e": -0.47, "F–Ti": {"length_Å": 1.822, "range_Å": [1.8, 1.86], "ICOHP_eV": -5.36, "ICOBI": 0.74}}, {"atoms": "9 H, bonded to 1 O", "height_over_those_Å": 0.25, "Bader_charge_e": 0.63, "Löwdin_charge_e": 0.43, "H–O": {"length_Å": 0.976, "ICOHP_eV": -9.16, "ICOBI": 0.75}}], "lowest_and_highest_added_atom_over_the_starting_top_Å": [-0.36, 3.71], "mean_distance_to_the_nearest_like_added_atom_Å": {"H": 1.66, "F": 2.7}, "the_surface's_atoms": [{"atoms": "1 lifted O, bonded to 1 H of the added atoms", "rise_Å": 1.8, "Bader_charge_e": [-1.25, -1.18], "change_of_Löwdin_charge_e": 0.12, "back_bonds_an_atom": {"before": 4.0, "kept": 1.0, "broken": 3.0}, "kept_back_bonds": {"to": "Ti", "length_Å": [2.049, 1.878], "ICOHP_eV": [-3.51, -5.38], "ICOBI": [0.503, 0.858]}}, {"atoms": "4 lifted O, bonded to 2 H of the added atoms", "rise_Å": 2.17, "Bader_charge_e": [-1.25, -1.22], "change_of_Löwdin_charge_e": 0.2, "back_bonds_an_atom": {"before": 4.0, "kept": 0.8, "broken": 3.2}, "kept_back_bonds": {"to": "Ti", "length_Å": [1.984, 2.132], "ICOHP_eV": [-4.26, -2.76], "ICOBI": [0.661, 0.348]}}, {"atoms": "6 Sr, bonded to 1 F of the added atoms", "rise_Å": -0.14, "Bader_charge_e": [1.62, 1.63], "change_of_Löwdin_charge_e": 0.0, "back_bonds_an_atom": {"before": 8.0, "kept": 7.0, "broken": 1.0, "new": {"O": 2.2}}, "kept_back_bonds": {"to": "O", "length_Å": [2.697, 2.722], "ICOHP_eV": [-0.57, -0.53], "ICOBI": [0.064, 0.057]}}, {"atoms": "2 Sr, bonded to 2 F of the added atoms", "rise_Å": -0.16, "Bader_charge_e": [1.62, 1.64], "change_of_Löwdin_charge_e": 0.0, "back_bonds_an_atom": {"before": 8.0, "kept": 6.0, "broken": 2.0, "new": {"O": 2.0}}, "kept_back_bonds": {"to": "O", "length_Å": [2.701, 2.718], "ICOHP_eV": [-0.56, -0.54], "ICOBI": [0.063, 0.059]}}, {"atoms": "3 Ti, bonded to 1 F of the added atoms", "rise_Å": 0.03, "Bader_charge_e": [2.29, 2.33], "change_of_Löwdin_charge_e": 0.02, "back_bonds_an_atom": {"before": 5.0, "kept": 5.0}, "kept_back_bonds": {"to": "O", "length_Å": [1.929, 1.938], "ICOHP_eV": [-4.84, -4.84], "ICOBI": [0.776, 0.739]}}, {"atoms": "4 Ti, bonded to 2 F of the added atoms", "rise_Å": 0.17, "Bader_charge_e": [2.29, 2.38], "change_of_Löwdin_charge_e": 0.09, "back_bonds_an_atom": {"before": 5.0, "kept": 4.0, "broken": 1.0}, "kept_back_bonds": {"to": "O", "length_Å": [1.925, 1.93], "ICOHP_eV": [-4.86, -4.78], "ICOBI": [0.781, 0.735]}}, {"atoms": "1 Ti, bonded to 3 F of the added atoms", "rise_Å": 0.13, "Bader_charge_e": [2.29, 2.37], "change_of_Löwdin_charge_e": 0.09, "back_bonds_an_atom": {"before": 5.0, "kept": 3.0, "broken": 2.0}, "kept_back_bonds": {"to": "O", "length_Å": [1.979, 1.861], "ICOHP_eV": [-4.21, -5.65], "ICOBI": [0.643, 0.904]}}], "broken_back_bonds_in_the_cell": 16, "held_by_hydrogen_bonds_alone": {"H₂O": 1}}, "levels_eV": {"about": "The edges are the highest filled and lowest empty levels on the mesh, from the vacuum over the top face. The whole slab's are often states of its untreated back, so the upper half's take only levels with a third or more of their weight above about the starting slab's middle, and can jump by 1 eV or more as a level crosses that share. They are a thin slab's, which may be surface states, and aren't the bulk's ionisation energy or electron affinity.", "edges": {"r²SCAN+rVV10": {"before": {"whole_slab": [-5.5, -3.78], "upper_half": [-5.5, -3.78]}, "after": {"whole_slab": [-5.53, -4.01], "upper_half": [-6.45, -4.01]}}, "HSE06": {"before": {"whole_slab": [-6.16, -3.3], "upper_half": [-6.16, -3.3]}, "after": {"whole_slab": [-6.31, -3.65], "upper_half": [-7.19, -3.65]}}}, "rise_of_the_vacuum_level_over_the_held_atoms'_potential": {"r²SCAN+rVV10": 0.03, "RPBE": 0.05, "rev-vdW-DF2": -0.06, "HSE06": 0.15}}, "other_structures": {"others_that_r²SCAN+rVV10_relaxed_to_within_0.01_to_0.2_eV_a_cell": 8, "some_with_other_sites_or_bonds (which needn't be the next lowest)": [{"r²SCAN+rVV10_energy_above_this_one_eV_a_cell": 0.09, "added_atoms": "9 H bonded to 1 O; 5 F bonded to 1 Ti; 4 F bonded to 2 Sr and 2 Ti. Broken bonds of the surface's own: 13."}, {"r²SCAN+rVV10_energy_above_this_one_eV_a_cell": 1.86, "added_atoms": "8 F bonded to 1 Ti; 8 H bonded to 1 O; 1 F bonded to 1 H; 1 H bonded to 1 F. Broken bonds of the surface's own: 0."}]}, "structure": {"about": "Relaxed in r²SCAN+rVV10, in Cartesian Å, and without its 40 deepest atoms.", "cell": [[11.005, 0.0, 0.0], [0.0, 11.005, 0.0], [0.0, 0.0, 27.0]], "added": ["H 10.79 2.57 13.50", "H 8.68 3.29 12.24", "H 0.13 4.29 12.11", "H 10.76 1.96 12.10", "H 1.11 5.53 12.07", "H 4.95 9.90 11.99", "H 6.36 6.22 11.99", "H 7.32 4.01 11.75", "F 2.84 8.35 11.69", "H 6.47 9.74 11.69", "F 2.49 2.80 11.65", "F 0.13 0.27 11.63", "F 7.72 8.37 11.52", "F 1.39 6.86 9.75", "F 1.38 1.39 9.58", "F 6.89 6.88 9.52", "F 6.86 4.12 9.44", "F 6.87 9.61 9.43"], "others": ["O 10.50 2.77 12.60", "O 0.22 5.24 11.82", "O 5.74 10.40 11.70", "O 7.88 3.20 11.69", "O 6.04 5.41 11.58", "Ti 2.86 8.42 9.89", "Ti 2.77 2.90 9.88", "Ti 10.99 10.85 9.86", "O 9.65 6.88 9.86", "Ti 5.31 5.54 9.86", "Ti 8.46 8.20 9.82", "O 4.09 1.37 9.80", "O 4.14 6.89 9.77", "O 9.64 1.40 9.77", "O 9.61 9.63 9.77", "O 6.87 1.35 9.74", "O 4.13 4.13 9.74", "Ti 8.31 2.56 9.73", "Ti 5.40 0.18 9.73", "Ti 10.90 5.33 9.72", "O 9.61 4.13 9.67", "O 1.37 9.63 9.66", "O 4.14 9.64 9.61", "O 1.37 4.12 9.55", "O 8.35 8.20 7.87", "O 10.95 0.04 7.86", "O 10.97 5.62 7.86", "O 8.27 2.68 7.84", "O 5.46 0.12 7.84", "O 2.73 8.18 7.84", "O 5.45 5.55 7.84", "O 2.81 2.70 7.83", "Sr 2.72 5.52 7.83", "Sr 0.05 8.22 7.82", "Sr 2.72 0.01 7.82", "Sr 5.48 8.24 7.81", "Sr 0.01 2.68 7.80", "Sr 8.25 10.96 7.80", "Sr 5.47 2.78 7.79", "Sr 8.22 5.47 7.78", "O 6.84 9.61 5.95", "O 1.32 4.11 5.94", "Ti 2.75 2.71 5.94", "Ti 2.74 8.20 5.94", "O 4.08 9.70 5.93", "Ti 5.47 5.47 5.93", "O 9.59 4.18 5.93", "Ti 10.99 10.96 5.92", "Ti 8.26 8.20 5.92", "O 1.33 9.61 5.92", "O 6.84 4.10 5.92", "O 6.92 6.86 5.90", "O 9.58 9.69 5.90", "O 4.07 4.20 5.90", "O 1.41 1.35 5.89", "Ti 5.48 10.97 5.89", "Ti 8.24 2.70 5.89", "Ti 10.99 5.46 5.89", "O 6.92 1.35 5.87", "O 1.41 6.85 5.87", "O 9.67 1.43 5.86", "O 4.18 6.95 5.86", "O 9.67 6.93 5.85", "O 4.18 1.44 5.84"]}, "run_times": ["r²SCAN+rVV10 relaxation of the starting surface in our DFT code, with other functionals' single points (104 atoms): 1,175 s on 16 vCPUs (Intel Xeon).", "r²SCAN+rVV10 relaxations of a gas in our DFT code, with other functionals' single points, 4 runs (2 to 5 atoms): 167 to 1,851 s each on 8 vCPUs (AMD EPYC, Intel Xeon).", "relaxations with the treatment undone, on the learned potential PET-MAD-S (1.6): 51 s on 16 vCPUs (AMD EPYC 9755).", "HSE06 single points in our DFT code, from r²SCAN+rVV10's states, 2 runs (104 to 122 atoms): 51 to 159 s each on one H100.", "basin hopping on the learned potentials PET-MAD-XS and PET-MAD-S (1.6), 2 runs (122 atoms): 3,102 to 3,763 s each on 16 vCPUs (AMD EPYC).", "random changes to structures, with no calculation, 2 runs: 8 to 9 s each on 4 vCPUs (AMD EPYC).", "relaxations with a learned potential, and not DFT, 5 runs (122 atoms): 3 to 24 s each on one shared H100.", "r²SCAN+rVV10 relaxations of a coverage's candidates in our DFT code, with other functionals' single points (122 atoms): 5,506 s on 16 vCPUs (Intel Xeon).", "r²SCAN+rVV10 relaxations of the surfaces that products leave behind, in our DFT code, with other functionals' single points (117 atoms): 5,416 s on 16 vCPUs (Intel Xeon 6975P-C)."]}